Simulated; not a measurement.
{"formula": "CaPd3Ti4O12", "space_group": "Im-3", "property": "Seebeck coefficient against doping and temperature", "of": {"carriers": "holes"}, "method": {"name": "Boltzmann equation at a constant relaxation time, on HSE06's bands with spin–orbit coupling, as our own script fitted them to its levels and r²SCAN's", "program": "The DFT code and BoltzTraP2 26.3.1", "known_error": "In our tests on 16 doped crystals with gaps under 1 eV in r²SCAN, it missed 66 measured coefficients by 20 μV/K in the median, and nine in ten by under 70."}, "notes": ["BoltzTraP2 interpolated the bands from 75 k-points that symmetry leaves distinct, and misses further points near the edges by about 2 meV.", "Each mass is that of one parabolic band with as many holes and the same conductivity or Seebeck coefficient.", "While one sign of carrier conducts, the coefficient depends on how the relaxation time changes with energy, and not on its length. The second set of values has scattering in proportion to the density of states, which in doped crystals missed measurements by more, nearly always falling short, and sometimes had the wrong sign.", "Doping only moves the Fermi level in the static crystal's bands, which is crude at 10²¹ per cm³. Phonon drag and polarons are left out, and whether the crystal can be so doped or so heated isn't calculated.", "The remaining notes are on the crystal's structure and ground state.", "The measured crystal that matches it was made under high pressure, and may be only metastable at normal pressure."], "caution": "Some of these results are doubtful; see the notes after them.", "values": {"net_doping_per_cm3": [1e+18, 1e+19, 1e+20, 1e+21], "seebeck_coefficient_microvolt_per_K": {"300 K": [754, 556, 358, 163], "600 K": [827, 629, 430, 234], "900 K": [856, 658, 459, 261]}, "seebeck_coefficient_with_scattering_by_density_of_states_microvolt_per_K": {"300 K": [721, 522, 322, 113], "600 K": [774, 575, 377, 179], "900 K": [817, 618, 420, 223]}, "conductivity_over_relaxation_time_1e18_per_ohm_m_s": {"300 K": [0.0047, 0.047, 0.47, 4.9], "600 K": [0.0042, 0.042, 0.41, 4.0], "900 K": [0.0033, 0.033, 0.33, 3.2]}, "fermi_level_below_the_valence_band_top_eV": {"300 K": [-0.17, -0.11, -0.05, 0.03], "600 K": [-0.39, -0.27, -0.15, -0.02], "900 K": [-0.63, -0.45, -0.27, -0.09]}, "conductivity_mass_in_electron_masses": {"300 K": [6.1, 6.0, 6.0, 5.8], "600 K": [6.8, 6.8, 6.8, 7.0], "900 K": [8.5, 8.5, 8.5, 8.8]}, "seebeck_mass_in_electron_masses": {"300 K": [7.6, 7.5, 7.5, 6.9], "600 K": [6.6, 6.6, 6.6, 6.4], "900 K": [5.5, 5.5, 5.5, 5.3]}, "highest_power_factor_over_relaxation_time_1e10_W_per_m_K2_s": {"300 K": 13, "600 K": 22, "900 K": 22}, "doping_at_that_power_factor_per_cm3": {"300 K": 1e+21, "600 K": 1e+21, "900 K": 1e+21}, "seebeck_coefficient_at_that_power_factor_microvolt_per_K": {"300 K": 163, "600 K": 234, "900 K": 261}, "gap_of_these_bands_eV": 2.12}, "structure": {"cell": {"a": 7.494}, "sites": [["Ca", "2a", 0, 0, 0], ["Pd", "6b", 0, 0.5, 0.5], ["Ti", "8c", 0.25, 0.25, 0.25], ["O", "24g", 0, 0.179, 0.2947]], "relaxed_in": "r²SCAN", "starting_structure": "a measured one from the Crystallography Open Database"}, "ground_state": {"method": "r²SCAN", "program": "dft", "energy_above_hull_meV_per_atom": 80, "magnetic_order": "none"}, "notes_on_the_results": {"notes": ["The holes are so heavy that they may hop rather than move in bands, which the calculation assumes.", "The bands are r²SCAN's, corrected by a fit to HSE06's own levels at 34 k-points. Near the edges the fit misses a point that is left out of it by about 7 meV, on average.", "The bands have a gap of 2.12 eV, against a gap of 0.77 eV in r²SCAN with spin–orbit coupling.", "Within 0.3 eV of their top, the valence bands have maxima at Γ (one valley) and at Γ (one valley, shared by 2 bands, 0.10 eV lower).", "The highest power factor is sought among the dopings of 10¹⁷ to 10²¹ per cm³ that give the coefficient the carriers' own sign, and leave the Fermi level within 0.5 eV of the gap. At 300, 600 and 900 K it is still rising at one of those limits.", "The remaining notes are on the crystal's structure and ground state.", "In our tests on compounds of Rh, Ir, Pd, Pt or Au with oxygen or a halogen, so narrow a gap in r²SCAN was typically 45 to 65% narrower than HSE06's, which may itself be too wide."]}, "run_times": {"this_property": ["r²SCAN+SOC single point with band energies, 4 runs (20 atoms, 5×5×5 k-mesh): from 18 s (bands at 4 k-points) to 27 s (bands at 8 k-points) on 16 vCPUs, summing to 95 s.", "Gaussian-process model of a hybrid's correction to the bands, 3 runs: 1 to 2 s each on 4 vCPUs (AMD EPYC), summing to 5 s.", "HSE06+SOC single point with band energies, 4 runs (20 atoms, 3×3×3 k-mesh, light settings): from 52 s (bands at 6 k-points) to 2.5 min (bands at 9 k-points) on 32 vCPUs, summing to 6.2 min.", "BoltzTraP2, band interpolation and Boltzmann transport (20 atoms, 15 bands, 75 irreducible k-points): 8 s on 4 vCPUs (AMD EPYC).", "BoltzTraP2, band interpolation and search for valleys (20 atoms, 15 bands, 75 irreducible k-points): 3 s on 4 vCPUs (AMD EPYC).", "Together these used 3.7 vCPU-hours."]}}